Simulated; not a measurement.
{"formula": "Hf2NbCo", "space_group": "P4/mmm", "property": "plasma frequency and Fermi velocity", "method": {"name": "r²SCAN", "program": "The DFT code and BoltzTraP2 26.3.1", "known_error": "In our tests on 28 metals, its plasma frequencies missed the measured ones by 13% in the median and were mostly too high, most of all in the magnets Fe and FeSn, at 1.7 and 2.6 times the measured."}, "notes": ["BoltzTraP2 interpolated the bands from 654 irreducible k-points. The sums over the Fermi surface are at 300 K, without spin–orbit coupling. The plasma frequency is Drude's, unscreened. All electrons are taken to have one mean free path λ, which isn't calculated. Correlations that make electrons heavier are left out.", "These are the figures of the magnetic order that is given, and can change much with that order.", "The remaining notes are on the crystal's structure and ground state.", "r²SCAN puts the magnetic metals Cr, Fe and Co too low in energy beside many of their compounds, so one that has been made can seem unstable, most of all where that element is among its competing phases.", "r²SCAN can give a metal moments that are too large, or that the real one lacks, and can choose the wrong order."], "structure": {"cell": {"a": 3.151, "c": 7.251}, "sites": [["Hf", "2g", 0, 0, 0.2793], ["Nb", "1c", 0.5, 0.5, 0], ["Co", "1d", 0.5, 0.5, 0.5]], "relaxed_in": "r²SCAN", "starting_structure": "a calculated one from the Alexandria database"}, "values": {"plasma_frequency_eV": 4.61, "rms_fermi_velocity_1e5_m_per_s": 4.35, "resistivity_times_mean_free_path_1e-16_ohm_m2": 11.0, "lowest_plasma_frequency_eV": 3.06, "highest_plasma_frequency_eV": 5.22, "resistivity_times_mean_free_path_along_best_axis_1e-16_ohm_m2": 8.58, "resistivity_times_mean_free_path_along_worst_axis_1e-16_ohm_m2": 24.5, "spin_polarisation_of_current_percent": -13}, "ground_state": {"method": "r²SCAN", "program": "dft", "energy_above_hull_meV_per_atom": 72, "magnetic_order": "ferromagnetic"}, "notes_on_the_results": {"notes": ["The plasma frequency is 5.22 eV in the ab plane and 3.06 along c, with a root mean square of 4.61.", "The resistivity times λ is 8.58 × 10⁻¹⁶ Ω m² in the ab plane and 24.5 along c, with a harmonic mean of 11.0.", "The mean plasma frequency is 3.03 eV for the majority spin and 3.47 eV for the minority spin, which add in squares. In these sums the two spins have 0.40 and 0.37 states per eV and atom, with root-mean-square velocities of 3.96 and 4.73 × 10⁵ m/s. With one relaxation time, the current's spin polarisation is 13%, in favour of the minority spin."]}, "run_times": {"this_property": ["r²SCAN single point with band energies, 5 runs (4 atoms, 3,600 k-points, spin-polarised): from 15 s (bands at 320 k-points) to 21 s (bands at 654 k-points) on 16 vCPUs (AMD EPYC), summing to 84 s.", "BoltzTraP2, band interpolation and Boltzmann transport, 3 runs (4 atoms): from 7 s (9 bands, 252 irreducible k-points) to 10 s (10 bands, 654 irreducible k-points) on 4 vCPUs (AMD EPYC), summing to 25 s.", "Together these used 24 vCPU-minutes."]}}